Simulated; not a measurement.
{"formula": "Ba5Nb2O9(O2)", "space_group": "C2/c", "property": "Bader charges", "method": {"name": "r²SCAN, with Bader's analysis of the density", "program": "our DFT code", "known_error": "In our tests on over 100 crystals, our DFT code's and VASP's mean charges of an element differed by 0.01 e in the median, and by about 0.3 e at most, in perchlorates, where our DFT code's match a calculation with all the electrons."}, "notes": ["Sites are numbered by element in the order of the structure's list, and are given only where an element's atoms differ by 0.05 e or more.", "A Bader charge is not an oxidation state: in a salt it's usually smaller, and in an alloy it also counts how the atoms share the space.", "Our own script averages the atoms' charges, and gives any maximum of the density on a bond between two like atoms of a non-metal or metalloid to those atoms.", "The remaining notes are on the crystal's structure and ground state.", "In a wide-gap oxide of Ti, V, Nb, Ta, Mo or W, the gap in r²SCAN is typically 0 to 15% below the measured edge of absorption, by our tests."], "values": {"mean_charges_e": {"Ba": 1.59, "Nb": 2.77, "O": -1.23}, "charges_of_unlike_sites_e": {"O1": -1.38, "O2": -1.29, "O3": -0.79, "O4": -1.3, "O5": -1.37, "O6": -1.31}, "mean_basin_volumes_Å3": {"Ba": 23.2, "Nb": 8.9, "O": 14.4}}, "structure": {"cell": {"a": 6.077, "b": 10.46, "c": 18.371, "beta": 91.43}, "sites": [["Ba", "4e", 0, 0.163, 0.25], ["Ba", "8f", 0.0027, 0.4992, 0.3608], ["Ba", "8f", 0.0112, 0.1641, 0.4774], ["Nb", "8f", 0.0063, 0.1672, 0.6699], ["O", "4e", 0, 0.6853, 0.25], ["O", "8f", 0.027, 0.0064, 0.6235], ["O", "8f", 0.1056, 0.4635, 0.5009], ["O", "8f", 0.208, 0.2436, 0.8928], ["O", "8f", 0.2201, 0.0964, 0.7572], ["O", "8f", 0.2413, 0.2563, 0.3722]], "relaxed_in": "r²SCAN", "starting_structure": "a calculated one from the Alexandria database"}, "ground_state": {"method": "r²SCAN", "program": "our DFT code", "energy_above_hull_meV_per_atom": 0, "magnetic_order": "none"}, "run_times": {"this_property": ["Our DFT code, r²SCAN single point with Bader charges (36 atoms, 64 k-points): 21 s on 16 vCPUs (AMD EPYC)."]}}